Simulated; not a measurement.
{"formula": "Pb2Nb2O3(SeO3)4", "space_group": "C2/c", "property": "the gap in a hybrid whose share of exact exchange follows the crystal's screening", "method": {"name": "a dielectric-dependent hybrid, starting from the crystal as relaxed in r²SCAN", "program": "dft", "run_in": "DD-r²SCANH with spin–orbit coupling", "in_general": "DD-r²SCANH is r²SCAN with a share 1/ε∞ of exact exchange at every range. Elements beyond Ni bring spin–orbit coupling, except beside some lanthanides. Zero-point motion, narrowing wide gaps by up to 1 eV, is omitted. Allowing for both, over 39 solids (Riemelmoser et al., 2026, Nat. Commun. 17, 8323) its mean error was 0.1 eV for gaps under 4.5 eV and 0.4 above. HSE06 rivals it only below 2 eV. The DFT code gives the permittivity and the levels, and our own scripts find the band edges among them.", "caveats": ["This hybrid has no fitted number, but its authors chose r²SCAN as its base by agreement with measured band gaps, and this crystal may have been among those compared."]}, "notes": ["The DFT code calculated the crystal as relaxed in r²SCAN, with no atom moved, in the dielectric-dependent hybrid DD-r²SCANH, which here is r²SCAN with 24.0% exact exchange at every range."], "values": {"band_gap_by_DD-r²SCANH_in_eV": 4.71, "excess_of_the_least_direct_gap_over_the_band_gap_by_DD-r²SCANH_in_eV": 0.03, "electronic_permittivity_by_r²SCAN": 4.17}, "structure": {"cell": {"a": 26.686, "b": 7.062, "c": 7.706, "beta": 94.37}, "sites": [["Pb", "8f", 0.2033, 0.1111, 0.3125], ["Nb", "8f", 0.071, 0.492, 0.2385], ["Se", "8f", 0.0797, 0.0754, 0.5147], ["Se", "8f", 0.1888, 0.3911, 0.9384], ["O", "4e", 0, 0.4974, 0.25], ["O", "8f", 0.0747, 0.2286, 0.6891], ["O", "8f", 0.0754, 0.2236, 0.3363], ["O", "8f", 0.0753, 0.4259, 0.0149], ["O", "8f", 0.1407, 0.0221, 0.5307], ["O", "8f", 0.1485, 0.4957, 0.2866], ["O", "8f", 0.217, 0.2343, 0.813], ["O", "8f", 0.2339, 0.4373, 0.4515]], "relaxed_in": "r²SCAN", "starting_structure": "a measured one from the Crystallography Open Database"}, "notes_on_the_results": {"notes": ["That share is the inverse of the electronic permittivity, which by perturbation theory in r²SCAN is 4.17, the mean of the principal values 3.99, 4.21 and 4.31.", "Band gap in DD-r²SCANH, with spin–orbit coupling: 4.71 eV, indirect, from a point near k = (0.56, 0.4, −0.15) to a point near k = (0.04, 0.21, 0). At their nearest, the two edges' k-points lie 0.23 Å⁻¹ apart. The least direct gap is 4.74 eV, at a point near k = (0.13, 0.37, −0.08). Without the coupling the band gap is 4.75 eV. Here k is in the reciprocal axes of the conventional cell."]}, "run_times": {"this_calculation": ["r²SCAN DFPT permittivity and Born charges with their ground state (46 atoms, 15 k-points, further k-points of its own for the field's response): 79 s on 16 vCPUs (AMD EPYC).", "r²SCAN-based global hybrid single point with band energies (46 atoms, 9 k-points, bands at 9 k-points): 5.1 min on 32 vCPUs (AMD EPYC).", "r²SCAN+SOC single point with band energies (46 atoms, 9 k-points, with a search for the band edges over many further k-points): 1.7 min on 16 vCPUs (Intel Xeon).", "r²SCAN-based global hybrid+SOC single point with band energies (46 atoms, 9 k-points, bands at 5 k-points): 61 min on 32 vCPUs (Intel Xeon).", "Together these used 36 vCPU-hours."]}}